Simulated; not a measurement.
{"formula": "LiInSe2", "space_group": "Pna2_1", "property": "dielectric response", "method": {"name": "r²SCAN perturbation theory for the field, and r²SCAN+rVV10 finite displacements for the vibrations, at 0 K", "program": "dft", "known_error": "In our tests against measurements, in r²SCAN, electronic permittivities of main-group and closed-shell compounds were typically 4% too high (65 crystals), and static ones under 20 were 4% off (85, mostly measured at room temperature)."}, "notes": ["The indices and the reflectance, at normal incidence, hold well below the gap and above the vibrations, and the polarisability is by Clausius and Mossotti's relation. A single permittivity is a mean over directions, and the single index and the reflectance follow from the mean electronic permittivity. The principal indices are listed lowest first, and the birefringence is their spread.", "Tensors have x along a and y in the plane of a and b, and a Born tensor is that of the atom at its site's listed position, with a row for each direction of the field. An element's sites are numbered in the structure's order.", "The listed frequencies are harmonic, at Γ and transverse, with each degenerate set given once. Stability away from Γ wasn't calculated.", "The static permittivity is for a cell that keeps its shape, so it leaves out any part from a piezoelectric strain.", "The remaining notes are on the crystal's structure and ground state.", "The gap in r²SCAN+rVV10 is typically 20 to 30% too narrow, by our tests."], "values": {"static_permittivity": 8.08, "electronic_permittivity": 5.31, "ionic_permittivity": 2.78, "refractive_index": 2.3, "principal_refractive_indices": [2.278, 2.31, 2.322], "birefringence": 0.044, "reflectance_below_the_gap": 0.156, "electronic_polarisability_Å3_per_formula_unit": 14.6, "static_permittivity_tensor": [[8.3, 0, 0], [0, 7.53, 0], [0, 0, 8.42]], "electronic_permittivity_tensor": [[5.34, 0, 0], [0, 5.19, 0], [0, 0, 5.39]], "born_charges_e": [{"site": "Li", "mean": 1.01, "tensor": [[0.95, 0.19, 0.07], [-0.08, 1.05, 0.16], [-0.1, -0.16, 1.02]]}, {"site": "In", "mean": 2.73, "tensor": [[2.78, -0.53, -0.14], [0.29, 2.56, -0.49], [0.23, 0.45, 2.85]]}, {"site": "Se1", "mean": -1.85, "tensor": [[-1.49, -0.03, 0.12], [-0.27, -1.82, 0.33], [0.13, 0.33, -2.24]]}, {"site": "Se2", "mean": -1.88, "tensor": [[-2.24, 0.29, -0.06], [0.41, -1.78, -0.12], [0.01, -0.1, -1.63]]}], "infrared_active_frequencies_cm-1": [42, 44, 62, 69, 70, 71, 81, 82, 86, 90, 111, 119, 160, 173, 190, 198, 202, 205, 205, 208, 210, 212, 214, 217, 324, 327, 332, 334, 336, 341, 347, 347, 351], "permittivity_that_each_adds": [0.0, 0.0, 0.01, 0.0, 0.01, 0.02, 0.3, 0.03, 0.23, 0.03, 0.02, 0.0, 0.0, 0.01, 0.0, 0.32, 0.16, 0.2, 0.03, 0.4, 0.01, 0.07, 0.14, 0.03, 0.02, 0.12, 0.25, 0.02, 0.14, 0.01, 0.0, 0.18, 0.02], "other_optical_frequencies_cm-1": [42, 54, 78, 89, 102, 161, 208, 211, 216, 326, 333, 358], "highest_polar_longitudinal_frequency_cm-1": 369}, "measured": ["Measured: refractive index 2.4331 (single crystal, at 650 nm, middle principal value, as-grown crystal, n_Y).", "Measured: refractive index 2.2988 (single crystal, at 2000 nm, greatest principal value, as-grown crystal, n_Z).", "Measured: refractive index 2.4118 (single crystal, at 600 nm, least principal value, as-grown crystal, n_X).", "Measured: static permittivity 8.5 (orthorhombic)."], "structure": {"cell": {"a": 7.22, "b": 8.419, "c": 6.824}, "sites": [["Li", "4a", 0.0872, 0.1233, 0], ["In", "4a", 0.0802, 0.6257, 0.0019], ["Se", "4a", 0.0811, 0.6307, 0.3823], ["Se", "4a", 0.0824, 0.121, 0.3722]], "relaxed_in": "r²SCAN+rVV10", "starting_structure": "a calculated one from the Materials Project"}, "ground_state": {"method": "r²SCAN+rVV10", "program": "dft", "energy_above_hull_meV_per_atom": 0, "magnetic_order": "none"}, "notes_on_the_results": {"notes": ["Of the 2.78 that the ions add to the mean permittivity, 0.40 comes from the vibration at 208 cm⁻¹ (kinetic energy 67% Se and 33% In), 0.32 from that at 198 cm⁻¹ (52% In and 47% Se) and 0.30 from that at 81 cm⁻¹ (67% Se and 29% In). The polar vibrations' mean frequency, weighted by what each adds and taken over inverse squares, is 148 cm⁻¹. That leaves out those under 81 cm⁻¹, which together add only 0.04.", "The lowest optical vibration's kinetic energy is 56% Se and 42% In, and the highest one's 96% Li."]}, "run_times": {"this_property": ["r²SCAN+rVV10 finite-difference Γ-point phonons with their ground state (16 atoms, 36 k-points): 8.9 min on 4 vCPUs (Intel Xeon 6975P-C).", "r²SCAN DFPT permittivity and Born charges with their ground state (16 atoms, 36 k-points, further k-points of its own for the field's response): 3.3 min on 4 vCPUs (Intel Xeon 6975P-C).", "Together these used 49 vCPU-minutes."]}}